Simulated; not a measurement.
{"reaction": "[FeF₃(H₂O)₃] + e⁻ ⇌ [FeF₃(H₂O)₃]⁻", "what": "Reduction of Fe(III) with 3 × fluoride, at a net charge of 0, to Fe(II), with no proton", "ligand": {"name": "fluoride", "as_a_neutral_molecule": "HF", "SMILES_without_its_movable_protons,_and_with_its_donors_numbered": "[F-:1]"}, "about": "An equilibrium in water at 25 °C and infinite dilution, of the sort that decides what wet etches, cleans and polishes dissolve and keep in solution. A complex here has one central atom, and is given in its lowest form found, with whatever number of bound waters that has. Ions and ligands are crossed to fill series, so many of these species would really precipitate, polymerise or react further, or form too slowly to be seen, and none of that is considered.", "series": ["Reduction of M(III) with 3 × fluoride, at a net charge of 0, to M(II), with no proton", "Reduction of Fe(III) with 3 × L, at a net charge of 0, to Fe(II), with no proton", "Reduction of Fe(III) with n × fluoride, at a net charge of +3 − n, to Fe(II), with no proton", "Reduction of Fe(III) with 3 × fluoride, at a net charge of q, to Fe(II), with no proton"], "method": {"solvent": "There are two models of the water, both inside a continuum. The fuller one gives each solute 12 explicit outer waters, beyond any that are bound to its centre. The other has no outer waters. The continuum has no hydrogen bonds, and hydrates small or highly charged ions too weakly, so without outer waters a reaction that neutralises charge is often too favourable by many powers of ten.", "structures": "The learned potential OrbMol-v2, with a cheap continuum and corrections from DFT, searched the number of bound waters, the donors, the protons' places, the shape and the conformation. The lowest forms were then relaxed in B3LYP-D4 by PySCF, in C-PCM water with SMD's radii, with def2-SVP on H to F, def2-TZVP on heavier atoms (less the main groups' f functions), and diffuse functions on N, chalcogens and halogens. They were ranked by their free energy in ωB97M-V, the main method, less 8 kJ/mol for each bound water, which is our estimate of its gain from outer waters. The lowest was given outer waters, as were any close second and any likely form with one or two more bound waters, which may last only among outer ones. The lowest of those was then taken, by that method and the potential's vibrations, or by DFT's own where those were in doubt. It's used in every method. The model with no outer waters uses the form from which that cluster was begun, which needn't be its own lowest. Except under its clusters, a species is described below as it is with no outer waters.", "outer_waters": "The learned potential searched about 250 arrangements of the outer waters on that form, and B3LYP-D4 relaxed the whole of the likeliest cluster in which the solute keeps its protons and ligands. Its vibrations are from one-sided differences of DFT's forces, less the potential's estimate of their anharmonic error. A solute X has the chemical potential of X(H₂O)₁₂, less that of (H₂O)₁₂ at a twelfth of the liquid's concentration. One minimum so stands for the liquid's many arrangements. Bound waters may come off as it relaxes, which leaves more than 12 outer ones, and those further ones are subtracted at water's own chemical potential. The solute's conformation isn't searched again among the waters, so it may keep an inner hydrogen bond that they would really open. A free ligand, or an ion with only water's ligands, usually has the mean of two or three independent searches. Any CCSD(T) value with outer waters is ωB97M-V's, plus what CCSD(T) changes in the reaction without them, in which each proton is for this counted as H₃O⁺ less H₂O. There is none if a species has another form among the waters.", "free_energies": "All methods share the terms for nuclear motion: a rigid rotor with B3LYP-D4's unscaled harmonic vibrations, from differences of its forces, with Grimme's free-rotor entropy for modes under about 100 cm⁻¹. Small imaginary wavenumbers, which waters' nearly free turns often give, count as real. The terms include the spin's multiplicity and the symmetry number, which for a complex and its clusters is that of its donors on the nearest ideal polyhedron, halved if it's chiral and its ligand isn't. A linear complex has the whole molecule's, if that is larger. Other forms, conformers and orbital degeneracy aren't counted. Solutes are at 1 mol/L, and water is the pure liquid.", "stand_ins": "So it searched again, with a closed-shell element standing in for the centre, for the forms of [FeF₃(H₂O)₃], and for the forms and outer waters of [FeF₃(H₂O)₂]⁻. DFT relaxed both results with the real element, and the second was taken if it was clearly lower or a new form.", "energies": "Final energies are single points by PySCF, in the def2-TZVPD basis with density fitting, in SMD's continuum of water at 25 °C, with SMD18's radii for Br and I and at least 2 Å for each metal. Elements past Kr have def2's scalar-relativistic core potentials, and there is no other relativity, no spin–orbit coupling and no counterpoise correction. The second continuum is C-PCM, with 1.2 times the van der Waals radii (1.32 Å for H, and at least 2.4 Å for metals) and no surface tensions. The values in a vacuum are on the same structures. There most ions with two or more negative charges don't bind their last electrons, which only the basis holds in. Open shells are unrestricted. Several fillings of the centre's open shell were tried where its levels lie close.", "water": "With outer waters, a water molecule's chemical potential is the step from (H₂O)₁₂ to (H₂O)₁₃, by the means of about 16 searches of each. Without them, it's that of one molecule in the continuum, at 55.34 mol/L.", "protons": "With outer waters, the proton's chemical potential is calculated, as the step from (H₂O)₁₂ to H⁺(H₂O)₁₂. Without them it isn't calculated: its hydration free energy is −1112.5 kJ/mol, which Tissandier and colleagues derived from measurements (as given by Kelly, Cramer and Truhlar, J. Phys. Chem. B 111, 408).", "electrons": "The electron is at the standard hydrogen electrode, with H₂ gas at 1 bar calculated in the same method.", "properties": "Charges, spins and Wiberg's bond orders are of ωB97M-V's orbitals in SMD, in intrinsic atomic orbitals that are built on the free atoms' Hartree–Fock orbitals. The frontier levels are that calculation's too, where the lowest empty one is often a diffuse state, and the dipole is about the centre of mass.", "tests": "Of 464 species that were searched again with twice the starts, 13 came out over 14 kJ/mol lower with outer waters, which is 2.5 powers of ten in a constant, and 13 as much higher. The largest fall was 25 kJ/mol. Of 925 searches of outer waters on ions that had several, 1 ended over 25 kJ/mol above their middle one, or the lower of two. Such a stray is left out, but wouldn't be noticed in a complex with a ligand, which nearly always has only one. In 189 reactions with no outer waters, ωB97M-V/def2-QZVPPD was 2.9 kJ/mol from the main method on average (4.2% of their free energies' mean size). In 189 reactions with no outer waters, ωB97M-V by Psi4 was 0.9 kJ/mol from the main method on average (1.3% of their free energies' mean size).", "runs": "The runs below include those on rival forms, whose warnings needn't apply to the forms that are used."}, "results": [{"model": "with 12 outer waters", "equation": "[FeF₃(H₂O)₃] + e⁻ ⇌ [FeF₃(H₂O)₃]⁻", "known_error": "Against 76 potentials that were measured, or follow from measured constants, ωB97M-V's values with 12 outer waters were 0.20 V off on average (34% of their mean size), with a mean error of +0.12. The other methods' average misses were: PBE0-D3(BJ) 0.19, r²SCAN-D4 0.31, CCSD(T) 0.08 (on 12). Between like-charged cases that differ only in the ion or the ligand, the 104 changes were off by 35% of their measured mean size, and 96% of the 83 of 0.2 V or more had the right sign. Within one oxidation state, the 46 changes were off by 14% of their measured mean size, and 100% of the 35 of 0.2 V or more had the right sign. The check of ωB97M-V, whose marks were 0.3 V, 50% and 85%, was passed. For the 5 with this case's charges, the mean error was +0.05, with a standard deviation of 0.33. For the 5 with this ion, the mean error was +0.23, with a standard deviation of 0.18. Too few have this ligand to give an error for those.", "scatter": "Independent searches of one solute's outer waters scatter by about 6 kJ/mol, which here is a standard deviation of about 0.08 in the value.", "standard potential against the hydrogen electrode, in V": {"ωB97M-V": 0.51, "PBE0-D3(BJ)": 0.37, "r²SCAN-D4": -0.12}, "agreement": "The 3 methods differ in sign, and span 0.63, or 124% of ωB97M-V's value. They share the structures and the model of the water, whose errors aren't in that spread."}, {"model": "with no outer waters", "equation": "[FeF₃(H₂O)₃] + e⁻ ⇌ [FeF₃(H₂O)₂]⁻ + H₂O", "known_error": "Against 76 potentials that were measured, or follow from measured constants, ωB97M-V's values with no outer waters were 0.47 V off on average (83% of their mean size), with a mean error of +0.43. The other methods' average misses were: PBE0-D3(BJ) 0.36, r²SCAN-D4 0.27, LC-ωPBE-D3(BJ) 0.44, CCSD(T) 0.29 (on 12). Between like-charged cases that differ only in the ion or the ligand, the 104 changes were off by 29% of their measured mean size, and 99% of the 83 of 0.2 V or more had the right sign. Within one oxidation state, the 46 changes were off by 18% of their measured mean size, and 100% of the 35 of 0.2 V or more had the right sign. The check of ωB97M-V, whose marks were 0.3 V, 50% and 85%, was missed. For the 5 with this case's charges, the mean error was +0.32, with a standard deviation of 0.23. For the 5 with this ion, the mean error was +0.36, with a standard deviation of 0.45. Too few have this ligand to give an error for those.", "standard potential against the hydrogen electrode, in V": {"ωB97M-V": 0.17, "PBE0-D3(BJ)": -0.1, "r²SCAN-D4": -0.65, "LC-ωPBE-D3(BJ)": 0.21}, "agreement": "The 4 methods differ in sign, and span 0.86, or 506% of ωB97M-V's value. They share the structures and the model of the water, whose errors aren't in that spread.", "in_another_continuum": {"ωB97M-V in C-PCM": 0.24}}], "free_energy's_parts_kJ_per_mol, with H₂ as the reductant": {"ωB97M-V energy in a vacuum": 1297.8, "ωB97M-V SMD solvation": -143.7, "the protons' cited hydration": -1112.5, "B3LYP-D4 nuclear motion, with spin and symmetry": -58.2, "total with no outer waters": -16.7, "ωB97M-V change to the model with outer waters": -32.4, "total with 12 outer waters": -49.1}, "species": [{"species": "[FeF₃(H₂O)₃]", "spin": "sextet", "spins_tried": ["sextet"], "ωB97M-V_⟨S²⟩": 8.755, "coordination_number": 6, "shape": "octahedral", "opposite_each_other": ["F and H₂O", "F and H₂O", "F and H₂O"], "bonds_to_the_centre": [{"donor": "F", "B3LYP-D4_lengths_Å": [1.87, 1.87, 1.87], "ωB97M-V_bond_orders": [0.42, 0.42, 0.41]}, {"donor": "H₂O", "B3LYP-D4_lengths_Å": [2.179, 2.18, 2.182], "ωB97M-V_bond_orders": [0.16, 0.16, 0.16]}], "ωB97M-V_charges_e": {"Fe": 1.96, "F, on average": -0.75, "H₂O, on average": 0.09}, "ωB97M-V_spin_on_the_centre": 4.34, "most_positive_proton": {"on": "O", "ωB97M-V_charge_e": 0.436, "B3LYP-D4_bond_length_Å": 0.972}, "ωB97M-V_levels_eV": {"highest filled": -11.513, "lowest empty": -0.619}, "ωB97M-V_dipole_D": 18.07, "ωB97M-V_SMD_solvation_energy_kJ_per_mol": -244.0, "B3LYP-D4_zero_point_energy_kJ_per_mol": 207.5, "symmetry_number": 3, "searched": {"relaxations by the learned potential": 528, "constitutions ranked by DFT": 21, "forms that DFT began to relax": 18}, "other_forms": [{"form": "[FeF₃(H₂O)₂]", "spin": "sextet", "shape": "trigonal bipyramidal", "donors": {"F": 3, "H₂O": 2}, "free_energy_above_it_with_no_outer_waters_kJ_per_mol": {"ωB97M-V": 9.1, "PBE0-D3(BJ)": 3.5, "r²SCAN-D4": 8.9, "LC-ωPBE-D3(BJ)": 2.2}}], "B3LYP-D4_harmonic_wavenumbers_cm⁻¹": "86 98 109 131 135 152 173 175 190 194 196 207 256 258 329 406 416 426 497 498 529 596 601 603 1573 1576 1578 3744 3745 3748 3821 3821 3822", "B3LYP-D4_atoms_Å": "Fe 0.000 0.000 0.000; F -0.972 0.533 1.506; F 1.671 -0.276 0.792; F 0.303 1.675 -0.774; O -0.612 -2.028 0.522; O 0.848 -0.995 -1.744; O -1.822 -0.052 -1.197; H -2.181 -0.933 -1.396; H -1.486 -2.094 0.940; H 1.522 -1.664 -1.538; H -1.763 0.408 -2.051; H -0.616 -2.676 -0.203; H 0.219 -1.429 -2.345", "its_clusters_with_outer_waters": [{"hydrogen_bonds_given_to_the_outer_waters": 6, "hydrogen_bonds_taken_from_them": 5, "ωB97M-V_charge_on_them_e": 0.23, "B3LYP-D4_bonds_to_the_centre_Å": {"F": [1.911, 1.912, 1.923], "H₂O": [2.064, 2.12, 2.146]}, "ωB97M-V_chemical_potential_less_that_with_no_outer_waters_kJ_per_mol": -33.9}], "the_first_cluster's_B3LYP-D4_atoms_Å": "Fe 0.000 0.000 0.000; F -1.457 -0.200 1.219; F 1.348 -0.286 1.342; F 0.133 1.900 0.173; O -0.044 -2.096 -0.312; O 1.519 -0.002 -1.516; O -1.373 0.272 -1.517; H -2.102 -0.384 -1.659; H -0.430 -2.397 -1.174; H 2.374 -0.440 -1.258; H -1.123 0.642 -2.416; H 0.837 -2.552 -0.249; H 1.246 -0.441 -2.366; O 3.851 -1.158 -0.786; H 4.055 -0.573 -0.003; H 4.605 -1.094 -1.390; O 0.731 -1.192 -3.803; H 0.076 -1.874 -3.518; H 1.388 -1.651 -4.347; O 0.641 3.500 -3.771; H 1.280 3.650 -4.484; H 1.189 3.312 -2.969; O -3.439 -1.929 0.846; H -3.143 -2.805 1.136; H -2.686 -1.321 1.046; O -1.114 -2.873 -2.699; H -2.022 -2.523 -2.528; H -1.210 -3.821 -2.872; O -0.768 1.137 -3.940; H -0.142 0.406 -4.126; H -0.230 1.966 -3.930; O 2.356 -3.331 -0.125; H 3.005 -2.645 -0.417; H 2.498 -4.102 -0.694; O 4.143 2.997 0.233; H 4.958 3.115 -0.278; H 3.420 2.962 -0.441; O 2.008 2.746 -1.503; H 1.286 2.690 -0.834; H 2.081 1.797 -1.743; O -3.316 -1.593 -1.819; H -3.476 -1.788 -0.856; H -4.171 -1.354 -2.206; O 3.952 0.459 1.339; H 2.987 0.305 1.433; H 4.036 1.374 0.977; O 1.898 -2.650 2.592; H 2.118 -3.123 1.766; H 1.650 -1.764 2.257"}, {"species": "[FeF₃(H₂O)₂]⁻", "spin": "quintet", "spins_tried": ["quintet"], "ωB97M-V_⟨S²⟩": 6.006, "coordination_number": 5, "shape": "trigonal bipyramidal", "opposite_each_other": ["H₂O and H₂O"], "bonds_to_the_centre": [{"donor": "F", "B3LYP-D4_lengths_Å": [1.935, 1.942, 2.015], "ωB97M-V_bond_orders": [0.28, 0.27, 0.21]}, {"donor": "H₂O", "B3LYP-D4_lengths_Å": [2.284, 2.285], "ωB97M-V_bond_orders": [0.12, 0.12]}], "ωB97M-V_charges_e": {"Fe": 1.43, "F, on average": -0.85, "H₂O, on average": 0.06}, "ωB97M-V_spin_on_the_centre": 3.76, "most_positive_proton": {"on": "O", "ωB97M-V_charge_e": 0.424, "B3LYP-D4_bond_length_Å": 0.97}, "ωB97M-V_levels_eV": {"highest filled": -7.552, "lowest empty": 0.778}, "ωB97M-V_dipole_D": 5.04, "ωB97M-V_SMD_solvation_energy_kJ_per_mol": -356.9, "B3LYP-D4_zero_point_energy_kJ_per_mol": 135.0, "symmetry_number": 6, "searched": {"relaxations by the learned potential": 704, "constitutions ranked by DFT": 24, "forms that DFT began to relax": 24}, "other_forms": [{"form": "[FeF₃(H₂O)]⁻", "spin": "quintet", "shape": "tetrahedral", "donors": {"F": 3, "H₂O": 1}, "free_energy_above_it_with_no_outer_waters_kJ_per_mol": {"ωB97M-V": -5.4, "PBE0-D3(BJ)": -10.4, "r²SCAN-D4": -12.2, "LC-ωPBE-D3(BJ)": -9.5}}, {"form": "[FeF₃(H₂O)₃]⁻", "spin": "quintet", "shape": "octahedral", "donors": {"F": 3, "H₂O": 3}, "free_energy_above_it_with_no_outer_waters_kJ_per_mol": {"ωB97M-V": 20.0, "PBE0-D3(BJ)": 21.7, "r²SCAN-D4": 15.1, "LC-ωPBE-D3(BJ)": 25.8}}], "B3LYP-D4_harmonic_wavenumbers_cm⁻¹": "51 62 66 84 117 124 132 146 166 196 227 344 356 387 417 436 439 464 1577 1580 3762 3762 3837 3838", "B3LYP-D4_atoms_Å": "Fe 0.000 0.000 0.000; F 1.188 1.213 -0.928; F 1.033 -1.304 1.135; F -1.905 -0.339 0.171; O 0.086 -1.484 -1.735; O -0.133 1.429 1.778; H -0.153 -1.114 -2.599; H 0.728 1.584 2.198; H 0.973 -1.857 -1.863; H -0.461 2.316 1.556", "forms_compared_with_outer_waters": {"about": "Each is from its own search, and as DFT left it. Their free energies are by ωB97M-V and the learned potential's vibrations, and are unsure by about 10 kJ/mol. ", "forms": [{"form": "[FeF₃(H₂O)₃]⁻", "spin": "quintet", "shape": "octahedral", "donors": {"F": 3, "H₂O": 3}, "free_energy_kJ_per_mol": 0}, {"form": "[FeF₃(H₂O)₂]⁻", "spin": "quintet", "shape": "trigonal bipyramidal", "donors": {"F": 3, "H₂O": 2}, "free_energy_kJ_per_mol": 17}, {"form": "[FeF₃(H₂O)]⁻", "spin": "quintet", "shape": "tetrahedral", "donors": {"F": 3, "H₂O": 1}, "free_energy_kJ_per_mol": 38}]}, "its_clusters_with_outer_waters": [{"its_form_in_this_cluster": {"form": "[FeF₃(H₂O)₃]⁻", "spin": "quintet", "shape": "octahedral", "donors": {"F": 3, "H₂O": 3}}, "hydrogen_bonds_given_to_the_outer_waters": 6, "hydrogen_bonds_taken_from_them": 8, "ωB97M-V_charge_on_them_e": -0.23, "B3LYP-D4_bonds_to_the_centre_Å": {"F": [2.009, 2.038, 2.15], "H₂O": [2.196, 2.244, 2.273]}, "ωB97M-V_chemical_potential_less_that_with_no_outer_waters_kJ_per_mol": -82.4}], "the_first_cluster's_B3LYP-D4_atoms_Å": "Fe 0.000 0.000 0.000; F 1.049 0.984 -1.443; F 1.800 -0.903 0.756; F -1.101 -1.089 1.280; O -0.282 -1.713 -1.467; O 0.380 1.712 1.399; H -0.114 -1.359 -2.367; H 0.482 2.517 0.845; H 0.431 -2.371 -1.279; H -0.360 1.890 2.024; O -1.752 1.126 -0.696; H -2.198 0.801 -1.511; H -2.459 1.273 -0.022; O 0.961 3.496 -0.667; H 1.006 2.602 -1.092; H 0.179 3.918 -1.054; O 1.835 -3.170 -0.540; H 1.574 -3.900 0.042; H 1.904 -2.374 0.050; O -0.669 -0.639 3.840; H -0.879 -0.894 2.907; H 0.314 -0.581 3.824; O -3.634 1.407 1.292; H -3.019 1.544 2.047; H -3.813 0.442 1.282; O 4.046 0.239 -0.092; H 4.744 -0.158 0.448; H 3.212 -0.183 0.229; O -0.001 -0.001 -3.615; H 0.577 -0.001 -4.392; H 0.479 0.491 -2.897; O 2.075 -0.534 3.354; H 1.997 -0.700 2.378; H 2.574 -1.289 3.699; O -2.991 -2.277 -1.679; H -2.016 -2.228 -1.553; H -3.350 -2.009 -0.804; O -2.736 0.091 -3.078; H -2.917 -0.791 -2.668; H -1.814 0.033 -3.417; O -3.655 -1.369 0.908; H -2.679 -1.323 1.103; H -4.020 -2.010 1.536; O -1.674 1.792 3.241; H -1.327 0.938 3.619; H -1.719 2.419 3.978; O -4.566 0.775 -5.019; H -4.937 1.624 -4.734; H -3.912 0.541 -4.317"}], "run_times": ["a search by a learned potential (OrbMol-v2, with a cheap continuum), with single points by B3LYP-D4 in C-PCM water in PySCF, 3 runs (3 to 16 atoms): 18 to 155 s each on 8 vCPUs (AMD EPYC).", "relaxation of the likeliest forms by B3LYP-D4 in C-PCM water, in PySCF, 6 runs (10 to 13 atoms): 336 to 962 s each on 8 vCPUs (AMD EPYC, Intel Xeon).", "a search by a learned potential (OrbMol-v2, with a cheap continuum), with single points and forces by B3LYP-D4 in C-PCM water in PySCF, 2 runs (13 to 16 atoms): 168 to 181 s each on 8 vCPUs (AMD EPYC).", "a search by a learned potential (OrbMol-v2, with a cheap continuum and a closed-shell stand-in for the centre), with single points and forces by B3LYP-D4 in C-PCM water in PySCF, 2 runs (13 atoms): 133 to 182 s each on 8 vCPUs (Intel Xeon).", "relaxation of the likeliest forms by B3LYP-D4 in C-PCM water, in PySCF (3 atoms): 17 s on 4 vCPUs (AMD EPYC).", "vibrations by B3LYP-D4 in C-PCM water, in PySCF, 5 runs (2 to 10 atoms): 5 to 228 s each on 4 vCPUs (AMD EPYC, Intel Xeon).", "def2-TZVPD single points in PySCF, in four functionals in SMD water, and in ωB97M-V also in C-PCM and a vacuum, 9 runs (2 to 13 atoms): 5 to 420 s each on 4 vCPUs (AMD EPYC, Intel Xeon).", "vibrations by B3LYP-D4 in C-PCM water, in PySCF, 2 runs (13 atoms): 173 to 195 s each on 16 vCPUs (AMD EPYC, Intel Xeon).", "a search of outer waters by a learned potential (OrbMol-v2, with a cheap continuum), 5 runs (43 to 49 atoms): 557 to 944 s each on 32 vCPUs (AMD EPYC, Intel Xeon).", "relaxation with outer waters by B3LYP-D4 in C-PCM water, in PySCF, 9 runs (43 to 49 atoms): 895 to 2,185 s each on 16 vCPUs (AMD EPYC, Intel Xeon).", "vibrations with outer waters by B3LYP-D4 in C-PCM water, in PySCF, 6 runs (49 atoms): 1,183 to 1,545 s each on 32 vCPUs (AMD EPYC, Intel Xeon).", "def2-TZVPD single points in PySCF, in three functionals in SMD water, 5 runs (43 to 49 atoms): 832 to 1,370 s each on 16 vCPUs (AMD EPYC, Intel Xeon).", "a search by a learned potential (OrbMol-v2, with a cheap continuum and a closed-shell stand-in for the centre), with single points by B3LYP-D4 in C-PCM water in PySCF (10 atoms): 103 s on 8 vCPUs (AMD EPYC).", "a search for forms with more bound waters by a learned potential (OrbMol-v2, with a cheap continuum), with single points by B3LYP-D4 in C-PCM water in PySCF (13 atoms): 43 s on 8 vCPUs (AMD EPYC).", "a search of outer waters by a learned potential (OrbMol-v2, with a cheap continuum), with a closed-shell stand-in for the centre, 4 runs (43 to 49 atoms): 833 to 1,471 s each on 32 vCPUs (AMD EPYC).", "relaxation by B3LYP-D4 in C-PCM water, in PySCF (2 atoms): 17 s on 4 vCPUs (AMD EPYC)."]}